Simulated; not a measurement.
{"title": "S in place of N, by its depth in InN(0001)-2×2 with In adatoms", "sort": "surface segregation", "process": "epitaxy on InN from the vapour, or its doping, pretreatment or contamination", "equation": "S (deep) + N (shallow) → S (shallow) + N (deep)", "surface": "InN(0001)-2×2 with In adatoms: the face that ends in In, with one adatom over a second-layer atom (the T4 site) and one rest atom in each 2×2 unit. It is clean.", "series": [{"series": "surface segregation, as the dopant changes (its sublattice: anion sites; crystal: InN; face: (0001)-2×2 with metal adatoms; cover: none)", "what_changes": "the dopant", "here": "S"}, {"series": "surface segregation, as the crystal changes (dopant: S; its sublattice: anion sites; face: (0001)-2×2 with metal adatoms; cover: none)", "what_changes": "the crystal", "here": "InN"}, {"series": "surface segregation, as the face changes (dopant: S; its sublattice: anion sites; crystal: InN; cover: none)", "what_changes": "the face", "here": "(0001)-2×2 with metal adatoms"}], "method": {"slab": "The slab has 10 atomic layers, and was built at the bulk's r²SCAN+rVV10 lattice constants. Its lowest two layers are held, as is the underside's ending of H on three dangling bonds in four and BF₃ on the fourth. The top's reconstruction and cover were chosen, and weren't tested against others. The dopant was relaxed from the lattice's sites, and from those with four neighbours in the lattice also with one bond stretched. No other form, such as an interstitial, was searched for. For this record DFT relaxed all but the 45 held atoms of the slab's 144 (In₆₃B₃N₅₉H₉SF₉), in a periodic cell of 12.25 by 12.25 Å at 120° (1.30 nm²) that is 30 Å high.", "dft": "Plane-wave PAW DFT in our DFT code, with a cutoff of 570 eV (around which the plane waves fade out), a 2×2 mesh of k-points shifted from Γ by 0.5 and 0.5 of a step, Gaussian smearing of 0.02 eV and a dipole correction. Structures were converged on r²SCAN+rVV10's own forces, to 0.03 eV/Å unless a doubt says otherwise, by our optimiser, in which a learned potential only chooses the next point. Each energy is then a single point with a search for lower electronic states, magnetic ones included. The values in HSE06-D3(BJ), rev-vdW-DF2 and RPBE are such single points on r²SCAN+rVV10's structures, and not those methods' own minima or saddles. RPBE has no dispersion term, so can put a state that dispersion binds, as it does a large adsorbed molecule, far too high.", "search": "Each slab was relaxed by DFT from the built lattice, with no search for rebuilt forms, so a lower form may exist."}, "known_errors": ["This sort of step missed our check against measurements. Against 6 measured segregation enthalpies on Si(001) and Ge(001), r²SCAN+rVV10 was off by 0.29 eV on average (53% of their mean size), and too low in 4. On the same structures the error was 0.30 eV (53%) in HSE06-D3(BJ), 0.26 eV (47%) in rev-vdW-DF2, 0.28 eV (51%) in RPBE. Of 9 differences over 0.3 eV between those cases, r²SCAN+rVV10 had the right sign in 8, and was off by 0.39 eV (72%) on average. The references are all one laboratory's, from growth that may not have reached equilibrium, and no compound was checked.", "On our structures, mostly of non-metals, VASP's single points repeated 133 of r²SCAN+rVV10's barriers to 0.008 eV on average (1% of their mean size), and 159 reaction energies to 0.012 eV (1%). A finer k-mesh moved such values by under 0.01 eV on average (under 1%), and by 0.17 eV at most.", "Segregation energies can depend more on the k-mesh than that average, where the dopant gives a carrier. A dopant can also give its carrier to the surface's own states, and its energy then needn't have levelled off by the deep reference's layer.", "Energies are electronic ones, extrapolated to no smearing, with no zero-point, thermal or entropy terms and no spin–orbit coupling. They hold for this slab and coverage, and the slab's size wasn't varied for this case."], "doubts": ["This thin slab has an unscreened field from the crystal's polarisation, which a thick film lacks. It shifts a charged dopant's energy with depth, so these values aren't a thick film's."], "values": [{"quantity": "segregation energy to the second atomic layer", "definition": "The neutral slab's energy with the S atom there, less that with it in the sixth atomic layer, so it's negative where the shallower site is favoured. There is one S atom to 130 Å² of the face, so neither state is the dilute bulk's. Where a layer has several such sites, the lowest counts.", "eV": {"r²SCAN+rVV10": -1.15, "HSE06-D3(BJ)": -1.21, "rev-vdW-DF2": -1.06, "RPBE": -1.04}, "agreement": "The slab's 3 methods with dispersion agree on the sign, and span 0.15 eV, or 13% of r²SCAN+rVV10's value. RPBE, without dispersion, has the same sign as r²SCAN+rVV10."}, {"quantity": "segregation energy to the fourth atomic layer", "definition": "As for the value before, at this site.", "eV": {"r²SCAN+rVV10": -0.3, "HSE06-D3(BJ)": -0.34, "rev-vdW-DF2": -0.25, "RPBE": -0.23}, "agreement": "The slab's 3 methods with dispersion agree on the sign, and span 0.09 eV, or 30% of r²SCAN+rVV10's value. RPBE, without dispersion, has the same sign as r²SCAN+rVV10."}], "notes": ["In HSE06-D3(BJ) the total moment of 3 of the states doesn't fit the number of electrons, since levels are partly filled over the k-points. A state with a gap may lie lower in that method."], "states": {"about": "All of these are r²SCAN+rVV10's, unless a key names another method. An atom's number is its place in the cell, and a bonded neighbour is any atom within about 1.3 times the sum of the covalent radii, which at a saddle can be a mere contact. A slab's gap and edges are those of the whole thin slab at its k-points, surface states and underside included, so they aren't the material's own. Those points omit Γ, so they can overstate even the slab's gap, and serve only to compare states. The dipole is the whole cell's, and is positive where its positive end is on top.", "each": [{"state": "S in the second atomic layer", "formula": "In₆₃B₃N₅₉H₉SF₉", "forms_relaxed_by_dft": 4, "bonded_neighbours_Å": {"S16": "In28 2.44, In6 2.62, In4 2.62, In1 2.62, In143 2.93"}, "bader_charges_e": {"S16": -1.1}, "gap_eV": {"r²SCAN+rVV10": 0.0, "HSE06-D3(BJ)": 0.0}, "dipole_e_Å": 1.7, "positions_Å": "In1 3.94 -0.24 20.54; In4 7.43 1.77 20.54; In6 3.95 3.78 20.54; S16 5.11 1.77 19.33; In28 5.11 1.77 16.89; In143 5.11 1.77 22.26"}, {"state": "S in the fourth atomic layer", "formula": "In₆₃B₃N₅₉H₉SF₉", "forms_relaxed_by_dft": 4, "bonded_neighbours_Å": {"S39": "In29 2.52, In27 2.52, In25 2.52, In51 2.53"}, "bader_charges_e": {"S39": -1.08}, "gap_eV": {"r²SCAN+rVV10": 0.0, "HSE06-D3(BJ)": 0.0}, "dipole_e_Å": 1.54, "positions_Å": "In25 2.22 -0.30 17.46; In27 -1.36 1.77 17.46; In29 2.21 3.83 17.45; S39 1.02 1.77 16.64; In51 1.02 1.77 14.12"}, {"state": "S in the sixth atomic layer", "formula": "In₆₃B₃N₅₉H₉SF₉", "forms_relaxed_by_dft": 4, "bonded_neighbours_Å": {"S65": "In77 2.47, In54 2.49, In55 2.50, In51 2.50"}, "bader_charges_e": {"S65": -1.06}, "gap_eV": {"r²SCAN+rVV10": 0.0, "HSE06-D3(BJ)": 0.0}, "dipole_e_Å": 1.39, "positions_Å": "In51 0.86 1.48 14.62; In54 4.41 3.54 14.57; In55 0.86 5.59 14.56; S65 2.04 3.52 13.79; In77 2.04 3.54 11.32"}]}, "run_times": ["r²SCAN+rVV10 relaxation in our DFT code, with the learned potential PET-MAD choosing the steps, 12 runs (144 atoms): 528 to 3,384 s each on 32 vCPUs (AMD EPYC, Intel Xeon).", "r²SCAN+rVV10 single point in our DFT code, with a search for lower electronic states, 12 runs (144 atoms): 216 to 949 s each on 32 vCPUs (AMD EPYC, Intel Xeon).", "rev-vdW-DF2 single point in our DFT code, with a search for lower electronic states, 3 runs (144 atoms): 120 to 187 s each on 32 vCPUs (AMD EPYC).", "RPBE single point in our DFT code, with a search for lower electronic states, 3 runs (144 atoms): 117 to 234 s each on 32 vCPUs (AMD EPYC, Intel Xeon).", "HSE06-D3(BJ) single point in our DFT code, with a search for lower electronic states, 3 runs (144 atoms): 38 to 41 s each on one H100."]}